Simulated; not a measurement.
{"formula": "K4AgNp3O12", "space_group": "Im-3m", "property": "orbital make-up of the electronic states", "method": {"name": "r²SCAN+U (U = 1 eV on Np), with Löwdin's projections of the states", "program": "dft", "known_error": "We haven't tested it with a U on an f shell, and without a U another choice of orbitals often changes a share by 10 to 60% of itself, and typically moves a centre by 0.1 eV, or by 0.3 for an early metal's d and 0.7 for a metal's p."}, "notes": ["The DFT code projects the states on free atoms' orbitals, made orthogonal by Löwdin's method, and our own script averages over energy, so counts and shares are approximate.", "A shell's centre is the mean energy of the middle 80% of its filled states, over all its element's atoms, and its marks are the means around their 10% and 90% points. Its count includes its share of the bonds, so a formally empty shell has one too.", "What a shell has below the lowest energy that is counted, as in the 2s bands of N, O and F, is left out, so its count can be short.", "Energies are from the Fermi level, and states are counted down to −12 eV, or −17 for K 3p. A shell may have gaps between its marks, so its centre is a mean and needn't be a level. Weight in a distant band can pull a mark far out, and the centre too.", "The U lowers the filled states of the shell that it acts on and raises the empty ones, so these figures depend on its size.", "In reality the 5f states of Np are much changed by spin–orbit coupling and by correlation, which are left out, so their figures are only a rough guide.", "Densities of states are of both spins, and are converged to about 5%, except beside narrow peaks and in dips. Those at the Fermi level are averaged over about 0.1 eV, so beside a steep edge they take in its tail.", "The empty d shell of K isn't projected on, though those of Ca, Sr and Ba are. So the other atoms' figures take in part of that weight, and can read up to about a fifth higher than they would beside one of those three.", "The rest of the states lies in shells that aren't named, such as most elements' outer s, or in no orbital, as between the atoms. Most metals' empty p shells aren't projected on, so their neighbours' counts and shares take in part of that weight.", "The d shell of Np is wide enough to take in part of the neighbours' states, so its weight in the filled states and at the Fermi level can be too high.", "The remaining notes are on the crystal's structure and ground state.", "The ground state's moments on neptunium are the spins alone, without the orbital moments that spin–orbit coupling brings. The real moments on neptunium, and their order, may be quite different, or they may vanish.", "r²SCAN+U can choose the wrong magnetic order, or give one to a crystal that really has none."], "caution": "The crystal's structure or ground state is in some doubt; see the notes after the results.", "values": {"filled_shells": {"K 3p": {"electrons_per_atom": 6.0, "centre_eV": -12.29, "lower_mark_eV": -12.4, "upper_mark_eV": -12.2}, "Ag 4d": {"electrons_per_atom": 9.5, "centre_eV": -2.62, "lower_mark_eV": -4.3, "upper_mark_eV": -0.9}, "Np 6d": {"electrons_per_atom": 1.7, "centre_eV": -3.66, "lower_mark_eV": -4.5, "upper_mark_eV": -2.4}, "Np 5f": {"electrons_per_atom": 3.6, "centre_eV": -1.94, "lower_mark_eV": -3.5, "upper_mark_eV": -0.8}, "O 2p": {"electrons_per_atom": 4.6, "centre_eV": -2.63, "lower_mark_eV": -4.3, "upper_mark_eV": -1.1}}, "states_at_the_fermi_level_per_eV_per_atom": 0.17, "mean_states_per_eV_per_atom_in_ranges_from_the_fermi_level": {"−1.5 to 0 eV": 0.61, "−0.3 to 0 eV": 0.14, "0 to 0.3 eV": 0.17, "0 to 1.5 eV": 0.033}, "shares_at_the_fermi_level_percent": {"O 2p": 41, "Ag 4d": 30, "Np 5f": 21, "Np 6d": 1, "the rest": 7}, "states_at_the_fermi_level_per_eV_per_atom_of_its_element": {"Ag 4d": 1.03, "Np 6d": 0.007, "Np 5f": 0.25, "O 2p": 0.12}}, "structure": {"cell": {"a": 8.516}, "sites": [["K", "8c", 0.25, 0.25, 0.25], ["Ag", "2a", 0, 0, 0], ["Np", "6b", 0, 0.5, 0.5], ["O", "12d", 0.25, 0, 0.5], ["O", "12e", 0.275, 0, 0]], "relaxed_in": "r²SCAN+U (U = 1 eV on Np)", "starting_structure": "a calculated one from the Alexandria database"}, "ground_state": {"method": "r²SCAN+U", "program": "dft", "energy_above_hull_meV_per_atom": 15, "magnetic_order": "antiferromagnetic"}, "notes_on_the_results": {"notes": ["Within 1.5 eV of the Fermi level the density of states, per eV and atom and averaged over about 0.1 eV, is highest (1.40) at −0.80 eV. It stays above half of that from −1.38 to −0.68 eV. Within 1.5 eV of the Fermi level it is lowest (0.000) at +1.00 eV.", "The remaining notes are on the crystal's structure and ground state.", "The electrons with a U may settle in several states, and this is the lowest that a search found in this cell.", "The ground state's Fermi level lies about 0.2 eV below a gap of about 1.5 eV, with 2 holes between them for every 40 atoms. A functional without exact exchange, or a high symmetry, can spread out a carrier that the real crystal traps.", "The crystal comes out as a metal with its U, which suits insulators: a U favours moments, and an order of charges or orbitals that would open a gap can be missed."]}, "run_times": {"this_property": ["r²SCAN+U single point with density of states (40 atoms, 4×4×4 k-mesh, 8×8×8 k-mesh for the density of states, spin-polarised): 2.3 min on 16 vCPUs (Intel Xeon)."]}}